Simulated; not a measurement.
{"formula": "LaInO3", "space_group": "Pnma", "property": "point defect", "of": {"defect": "Cl on O's site", "site": ["O", "4c", 0.4552, 0.25, 0.6129]}, "method": {"name": "r²SCAN supercell at one k-point, searched from several starting structures in PBEsol, corrected for its size, and set against HSE06's band edges", "program": "VASP 6.6.1, with our DFT code for the band edges and the permittivity, and pydefect 0.10.1 for the correction", "known_error": "Twenty donors' levels were 0.15 eV from measured ones on average, but the seven deeper than 0.1 eV were 0.4 off and the worst 1.4; formation energies were 0.5 eV off for Schottky and Frenkel pairs, nearly all in halides, and a like calculation of neutral oxygen vacancies was 0.8 eV off."}, "notes": ["The remaining notes are on the crystal's structure and ground state.", "The gap in r²SCAN is typically 20 to 30% too narrow, by our tests."], "caution": "Some of these results are doubtful; see the notes after them.", "structure": {"cell": {"a": 5.95, "b": 8.251, "c": 5.735}, "sites": [["La", "4c", 0.0533, 0.25, 0.4845], ["In", "4a", 0, 0, 0], ["O", "4c", 0.4552, 0.25, 0.6129], ["O", "8d", 0.1983, 0.5597, 0.696]], "relaxed_in": "r²SCAN", "starting_structure": "a measured one from the Crystallography Open Database"}, "values": {"host_band_gap_eV": 4.3, "stable_charges": [1, 0], "transition_levels": [{"charges": "+1/0", "above_valence_band_eV": 4.29, "below_conduction_band_eV": 0.01, "kind": "shallow donor"}], "formation_energy_with_fermi_level_at_valence_band_top_eV": {"+1": -0.37, "0": 3.93, "-1": 8.68}, "formation_energy_with_fermi_level_in_mid_gap_eV": 1.79, "growth_for_these_energies": {"favours_the_defect": "most", "chemical_potentials_from_elements_at_0_K_eV": {"Cl": -2.7, "O": -3.07}, "in_equilibrium_with": ["solid InO from Alexandria", "solid LaOCl from the Materials Project"]}}, "ground_state": {"method": "r²SCAN", "program": "our DFT code", "energy_above_hull_meV_per_atom": 0, "magnetic_order": "none"}, "notes_on_the_results": {"notes": ["Charges from +1 to −1 were calculated, in a supercell of 80 atoms whose images lie 11.5 Å apart. There, at one mean-value k-point, away from Γ, VASP relaxed ten defect structures with PBEsol, and then, with r²SCAN, the best at each charge that the defect held. A relaxation stops, often at its first step in the second functional, once it is predicted to gain under 4 meV more in the first or 8 meV in the second, and that gain is counted. One that runs out of steps may have up to 50 meV left. The size correction (after Kumagai and Oba) uses a static permittivity of 22 to 28 by axis. Of two sites it is on the one that is lowest at a charge of +1, by 0.03 eV in PBEsol. Its other charges were started only there, and on another site its levels may differ.", "Aligned by the mean electrostatic potential, HSE06's valence-band top lies 0.64 eV below r²SCAN's, and its conduction-band bottom 0.16 eV above r²SCAN's, whose gap is 3.51 eV with the supercell's settings. Unless it is said below, a deep level stays put while those edges move, so its depth changes by that edge's shift.", "The level (+1/0) is shallow: no deeper state of its electron was found by a search that began in PBEsol, and a hydrogen-like model with a calculated band mass of 0.47 free-electron masses binds it by roughly 0.011 eV. No negative state was found to be stable in the gap (though the crossing (+1/−1) lies only 0.22 eV inside the conduction band).", "At a charge of +1, it has 2 In at 2.48 Å and 4 La at 2.70 to 3.53 Å, where O had 2 In at 2.18 Å and 3 La at 2.38 to 3.48 Å.", "At a charge of −1 it or the atoms near it can rearrange, but the best such structure that was found misses being stable by 0.45 eV where it comes nearest: it has 2 In at 2.51 to 2.65 Å, 4 La at 2.76 to 3.27 Å and 4 O at 2.89 to 3.00 Å, where O had 2 In at 2.18 Å, 2 La at 2.38 to 2.50 Å and 3 O at 3.00 to 3.14 Å, and lies 0.4 Å off the site, and one O atom has moved 1.3 Å away from the defect's site.", "At a charge of −1 the extra electrons spread widely from each of the search's usual starting structures that settled in PBEsol, whose conduction band lies too low. So four distorted starting structures were relaxed again at a k-point where that band lies 0.55 eV higher. The lowest structure that kept those electrons localised was relaxed in r²SCAN at the usual k-point, and kept them there too.", "Cl₂ and O₂ are taken as no richer than at 1000 K and 1 bar, and all else is at 0 K. With the Fermi level less than 0.37 eV above the valence-band top its energy is below zero, so it would form until it had pushed the Fermi level back.", "Only the nearest neighbours are listed, so longer bonds may be left out. HSE06 often makes so wide a gap too narrow, by a few tenths of an eV or, in the widest, by over 2 eV, so levels may lie further from one edge or both than is given, and one just inside the true gap may be missed. The edges' error also passes into the formation energies of charged states, and of those with a shallow or localised carrier.", "The remaining notes are on the crystal's structure and ground state.", "Only estimates put some other structures of this formula higher, so one may still be lower. They rest partly on a stored DFT result in our DFT code's r²SCAN, and partly on structures that a learned potential relaxed, and DFT didn't."]}, "run_times": {"this_property": ["Our DFT code, r²SCAN single point (20 atoms, 36 k-points): 11 s on 4 vCPUs (Intel Xeon 6975P-C).", "Our DFT code, HSE06 single point with band energies (20 atoms, 24 k-points, bands at 2 k-points): 52 s on 16 vCPUs (AMD EPYC).", "Our DFT code, r²SCAN single point with band energies (20 atoms, 64 k-points, bands at 4 k-points): 9 s on 4 vCPUs (AMD EPYC 9R45).", "Our DFT code, r²SCAN DFPT Γ-point phonons, permittivity and Born charges with their ground state (20 atoms, 36 k-points, further k-points of its own for the field's response): 1.9 min on 4 vCPUs (AMD EPYC 9R45).", "pydefect, finite-size charge corrections, 11 runs: 2 to 4 s each on 4 vCPUs (AMD EPYC), summing to 27 s.", "Its runs, timed or not, include those on the perfect crystal, and any on an element, but not those behind its hull of competing phases."]}}